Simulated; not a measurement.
{"formula": "CaMg3(CO3)4", "space_group": "R32", "property": "point defect", "of": {"defect": "Li on Mg's site"}, "method": {"name": "HSE06 supercell at one k-point, with the atoms held where r²SCAN left them after a search in PBEsol, and corrected for its size", "program": "VASP 6.6.1, with our DFT code for the band gap and the permittivities, and pydefect 0.10.1 for the correction", "known_error": "Only two deep acceptors' levels were checked, which were 0.06 and 0.13 eV deeper than measured; it binds localised holes less deeply than our study in r²SCAN, by up to 2 eV in the widest gaps."}, "notes": ["Charges from +1 to −1 were calculated, in a supercell of 80 atoms whose images lie 9.5 Å apart. There, at one mean-value k-point, away from Γ, VASP relaxed nine defect structures with PBEsol, and then, with r²SCAN, the best at each charge that the defect held. A relaxation stops, often at its first step in the second functional, once it is predicted to gain under 4 meV more in the first or 8 meV in the second, and that gain is counted. One that runs out of steps may have up to 50 meV left. The size correction (after Kumagai and Oba) uses a static permittivity of 7.8 to 8.5 by axis.", "Only the nearest neighbours are listed, so longer bonds may be left out.", "The remaining notes are on the crystal's structure and ground state.", "The gap in r²SCAN is typically 20 to 30% too narrow, by our tests."], "caution": "Some of these results are doubtful; see the notes after them.", "structure": {"cell": {"a": 9.507, "c": 7.773}, "sites": [["Ca", "3a", 0, 0, 0], ["Mg", "9d", 0.5438, 0, 0], ["C", "3b", 0, 0, 0.5], ["C", "9e", 0.4553, 0, 0.5], ["O", "9e", 0.5909, 0, 0.5], ["O", "9e", 0.8649, 0, 0.5], ["O", "18f", 0.0106, 0.2088, 0.1826]], "relaxed_in": "r²SCAN", "starting_structure": "a measured one from the Crystallography Open Database"}, "values": {"host_band_gap_eV": 7.04, "stable_charges": [0, -1], "further_charges_may_be_stable": true, "transition_levels": [{"charges": "0/-1", "above_valence_band_eV": 0.88, "below_conduction_band_eV": 6.16}]}, "ground_state": {"method": "r²SCAN", "program": "our DFT code", "energy_above_hull_meV_per_atom": 5, "magnetic_order": "none"}, "notes_on_the_results": {"notes": ["VASP then ran HSE06 on three of the defect's structures and on the perfect cell, with the atoms held. Those are the states that were stable in r²SCAN or might become so, and the hybrid hasn't tested any other charge. The valence-band top is the perfect cell's highest level, moved by r²SCAN's step from its k-point to the true top, and the gap of 7.0 eV is HSE06's by our DFT code.", "The study in r²SCAN has these doubts. At a charge of +1 the second hole comes out 1.89 eV less deep than the first, but from plain r²SCAN, which tends to spread such carriers. So that charge may well lie lower, and its energy and levels aren't settled. By this method a hole also traps itself in the perfect crystal, by 1.09 eV, so no more than the rest of its depth binds it to the defect. The hybrid ran only on its structures, so a level beside a charge of +1 isn't settled here either.", "As the Fermi level rises through the gap, the defect's charge goes from 0 to −1. (0/−1) lies 0.88 eV above the valence-band top and 6.16 eV below the conduction-band bottom. No positive state was found to be stable in the gap (though the crossing (+1/0) lies only 0.02 eV inside the valence band).", "Counting from the valence-band top, the study from r²SCAN's energies, in the same gap, has (+1/0) unsettled at 0.12 eV; (0/−1) at 2.01 eV. That study's energy at a charge of 0 isn't plain r²SCAN's, whose self-interaction tends to spread a carrier. The trapped hole's energy is taken from its orbital, as calculated in the same structure without that carrier. Not all of that study's levels are settled.", "At a charge of −1, it has 6 O at 2.03 to 2.19 Å, where Mg had 6 O at 2.03 to 2.10 Å. At a charge of 0, with one unpaired electron and 80% of the atoms' spin on two O, it has 5 O at 1.96 to 2.33 Å, where Mg had 6 O at 2.03 to 2.10 Å (of which 1 O is now 2.52 Å away), and lies 0.3 Å off the site.", "With self-interaction taken out, the study in r²SCAN traps a hole 2.01 eV from the valence-band top, at a charge of 0. Methods can differ by half an eV or more on such a carrier, even on one structure.", "HSE06 often makes so wide a gap too narrow, by a few tenths of an eV or, in the widest, by over 2 eV, so levels may lie further from one edge or both than is given, and one just inside the true gap may be missed."]}, "run_times": {"this_property": ["Our DFT code, r²SCAN single point (20 atoms, 54 k-points): 12 s on 4 vCPUs (AMD EPYC).", "Our DFT code, HSE06 single point with band energies (20 atoms, 3×3×3 k-mesh, bands at 4 k-points): 36 s on 16 vCPUs (AMD EPYC).", "Our DFT code, r²SCAN single point with band energies (20 atoms, 100 k-points, bands at 4 k-points): 14 s on 4 vCPUs (AMD EPYC).", "Our DFT code, r²SCAN DFPT Γ-point phonons, permittivity and Born charges with their ground state (20 atoms, 54 k-points, further k-points of its own for the field's response): 31 s on 16 vCPUs (AMD EPYC).", "pydefect, finite-size charge corrections, 18 runs: 2 to 4 s each on 4 vCPUs, summing to 47 s.", "Its runs, timed or not, include those on the perfect crystal, and the semilocal search for the defect's structures."]}}